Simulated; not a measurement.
{"formula": "K2Ag4S3", "space_group": "C2/m", "property": "self-trapping of a carrier as a small polaron", "of": {"carrier": "electron"}, "method": {"name": "r²SCAN supercell at one k-point, searched from several distortions in PBEsol, with the carrier's self-interaction avoided by taking its energy from an orbital of the distorted, neutral cell and its forces from a run with a twentieth of it", "program": "VASP 6.6.1, with our DFT code for the permittivities", "known_error": "In 34 cases in oxides and halides, of which only three were free holes, it agreed with measurement on whether a carrier traps itself."}, "notes": ["A starting distortion around a single atom was calculated for Ag, and for no other element. A lower state may have been missed, since the starting structures covered three of the four sites of Ag.", "Only a few of the crystal's bonds and sites were distorted, so a trap elsewhere isn't ruled out.", "The remaining notes are on the crystal's structure and ground state.", "r²SCAN puts Cu's and Ag's filled d levels too high, so such a compound's gap is typically 0.6 to 1.1 eV too narrow, and can close."], "values": {"trapping_energy_eV": 0.0}, "structure": {"cell": {"a": 17.573, "b": 4.265, "c": 11.586, "beta": 108.25}, "sites": [["K", "4i", 0.1679, 0, 0.3404], ["K", "4i", 0.3134, 0, 0.1587], ["Ag", "4i", 0.092, 0, 0.0111], ["Ag", "4i", 0.0888, 0, 0.5848], ["Ag", "4i", 0.4777, 0, 0.8677], ["Ag", "4i", 0.4868, 0, 0.6223], ["S", "4i", 0.0332, 0, 0.7753], ["S", "4i", 0.3378, 0, 0.886], ["S", "4i", 0.354, 0, 0.4595]], "relaxed_in": "r²SCAN", "starting_structure": "a measured one from the Crystallography Open Database"}, "ground_state": {"method": "r²SCAN", "program": "our DFT code", "energy_above_hull_meV_per_atom": 0, "magnetic_order": "none"}, "notes_on_the_results": {"notes": ["The supercell has 54 atoms, and its images lie 10.9 Å apart. In that cell, at one mean-value k-point, away from Γ, VASP relaxed four starting distortions with PBEsol, in which none bound the electron, and then the likeliest of them with r²SCAN. In r²SCAN, at that k-point, the undistorted cell's lowest empty orbital is 48% on Ag, 45% on S and 7% on K, counting only what lies within spheres about the atoms, which would miss much of it if it is s-like.", "No self-trapped electron was found. From the likeliest starting structure it spread too far to count as localised in both functionals, even when the forces that it exerts on the atoms were artificially increased. So the trapping energy is given as 0. A large polaron, wider than the cell, isn't ruled out."]}, "run_times": {"this_property": ["Our DFT code, r²SCAN single point (18 atoms, 36 k-points): 22 s on 4 vCPUs (Intel Xeon).", "Our DFT code, r²SCAN DFPT permittivity and Born charges with their ground state (18 atoms, 25 k-points): 9.2 min on 16 vCPUs (Intel Xeon).", "Our DFT code, r²SCAN DFPT Γ-point phonons with their ground state (18 atoms, 25 k-points): 14 min on 16 vCPUs (AMD EPYC)."]}}